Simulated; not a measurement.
{"formula": "LuCo6Ge6", "space_group": "P6/mmm", "property": "relaxed structure and formation energy", "method": {"name": "r²SCAN", "program": "dft", "known_error": "On magnetic metals in our tests, it missed measured formation enthalpies by 0.08 eV per atom and volumes by 2% on average. Its competing phases and elements may have used any of our builds. Put on one zero, their energies agreed within 0.13 meV per atom in nine of ten, but about one magnetic run in fifty ended in another state."}, "notes": ["A learned potential took the relaxation's first steps, and DFT finished it. No distortion of lower symmetry was looked for, except any that an order of spins or orbitals brings, so the crystal may be unstable against one.", "The hull is built from a list of measured and predicted phases of these elements, in the same method. Most of those were relaxed by a learned potential and then loosely by DFT, which in a few left the potential's cell as it was.", "In our tests the cohesive energies of 22 transition metals missed by 0.4 eV per atom on average, and a compound carries its elements' errors in proportion.", "The states at the Fermi level are averaged over about 0.1 eV.", "A label such as Ge1 counts that element's sites, in the structure's order.", "The formation energy is relative to hcp Lu (ferromagnetic in r²SCAN, unlike the real metal; the moments lower that metal by about 25 meV per Lu atom), ferromagnetic fcc Co (lower in r²SCAN than its usual form) and diamond Ge.", "Our list of phases has no other structure of this formula, so none was compared.", "r²SCAN puts the magnetic metals Cr, Fe and Co too low in energy beside many of their compounds, so one that has been made can seem unstable, most of all where that element is among its competing phases. In our tests, the formation energies of CoSb, Co₂P, Zr₂Co, HfCo₂, FeGe, FeSi and Cr₃Si lay about 0.1 to 0.2 eV per atom above measured ones, but those of Pt's alloys with Cr or Fe (CrPt₃, FePt, FePt₃ and Fe₃Pt) lay about as far below."], "caution": "Some of these results are doubtful; see the notes after them.", "structure": {"cell": {"a": 5.041, "c": 7.748}, "sites": [["Lu", "1a", 0, 0, 0], ["Co", "6i", 0.5, 0, 0.2504], ["Ge", "2c", "1/3", "2/3", 0], ["Ge", "2d", "1/3", "2/3", 0.5], ["Ge", "2e", 0, 0, 0.3438]], "relaxed_in": "r²SCAN", "before_relaxation": {"source": "a calculated one from the Materials Project", "space_group": "P6/mmm", "cell": {"a": 5.059, "c": 7.846}, "sites": [["Lu", "1a", 0, 0, 0], ["Co", "6i", 0.5, 0, 0.2497], ["Ge", "2c", "1/3", "2/3", 0], ["Ge", "2d", "1/3", "2/3", 0.5], ["Ge", "2e", 0, 0, 0.3436]]}}, "values": {"formation_energy_eV_per_atom": -0.202, "energy_above_hull_meV_per_atom": 54, "cohesive_energy_eV_per_atom": 4.51, "band_gap_eV": 0.0, "states_at_fermi_level_per_eV_per_atom": 0.24, "unenhanced_sommerfeld_coefficient_mJ_per_K2_per_mol_of_atoms": 0.57, "density_g_per_cm3": 9.39, "volume_Å3_per_atom": 13.11, "magnetic_order": "antiferromagnetic", "kind_of_order_is_decided_in_this_method": true, "net_moment_μB_per_formula_unit": 0.0, "dimensions_of_bonding": 3, "is_polar": false, "nearest_neighbours_Å": {"Co–Ge": 2.42, "Ge–Ge": 2.42, "Lu–Ge": 2.66}, "neighbours": {"Lu": "8 Ge (2 at 2.66 and 6 at 2.91 Å) and 12 Co at 3.18 Å", "Co": "6 Ge (4 at 2.42 and 2 at 2.62 Å), 4 Co at 2.52 Å and 2 Lu at 3.18 Å", "Ge1": "6 Co at 2.42 Å, 3 Lu at 2.91 Å and 3 Ge at 2.91 Å", "Ge2": "6 Co at 2.42 Å", "Ge3": "1 Ge at 2.42 Å, 6 Co at 2.62 Å and 1 Lu at 2.66 Å"}, "lowest_mixture_of_other_formulas": [{"formula": "CoGe", "space_group": "Pnma", "share_of_atoms": 0.615, "formation_energy_eV_per_atom": -0.104, "structure_is_by_analogy": true}, {"formula": "LuCo2Ge2", "space_group": "I4/mmm", "share_of_atoms": 0.385, "formation_energy_eV_per_atom": -0.497, "structure_is_from": "the Materials Project"}], "energy_above_that_mixture_meV_per_atom": 54}, "notes_on_the_results": {"notes": ["The relaxed crystal is itself among the listed phases, one from the Materials Project, and the Materials Project or the COD lists a sample in its space group.", "DFT often gives a metal weak moments that the real one lacks, so this one's may not be real."]}, "run_times": {"relaxation_and_ground_state": ["r²SCAN single point, 8 runs (13 atoms): from 11 s (245 k-points, light settings) to 26 s (294 k-points, spin-polarised, light settings) on 4 vCPUs (AMD EPYC), summing to 2.6 min.", "r²SCAN single point, 18 runs (spin-polarised): from 10 s (26 atoms, 147 k-points, light settings) to 60 s (26 atoms, 144 k-points, light settings) on 16 vCPUs (AMD EPYC), summing to 9.1 min.", "r²SCAN relaxation, 7 runs (13 atoms, 320 k-points): from 9 s (6 steps) to 50 s (spin-polarised, 6 steps) on 16 vCPUs (AMD EPYC), summing to 3.8 min.", "r²SCAN single point with band energies (13 atoms, 600 k-points, bands at 244 k-points, spin-polarised): 86 s on 16 vCPUs (AMD EPYC).", "Together these used 4.0 vCPU-hours."]}}